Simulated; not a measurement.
{"formula": "La3CuGeSe7", "space_group": "P6_3", "property": "point defect", "of": {"defect": "Mg on Cu's site"}, "method": {"name": "r²SCAN+rVV10 supercell at one k-point, searched from several starting structures in PBEsol, corrected for its size, and set against HSE06's band edges", "program": "VASP 6.6.1, with our DFT code for the band edges and the permittivity, and pydefect 0.10.1 for the correction"}, "notes": ["Charges from +1 to −1 were calculated, in a supercell of 48 atoms whose images lie 10.7 Å apart. There, at one mean-value k-point, away from Γ, VASP relaxed nine defect structures with PBEsol, and then, with r²SCAN+rVV10, the best at each charge that the defect held. A relaxation stops, often at its first step in the second functional, once it is predicted to gain under 4 meV more in the first or 8 meV in the second, and that gain is counted. One that runs out of steps may have up to 50 meV left. The size correction (after Kumagai and Oba) uses a static permittivity of 15.0 to 16.9 by axis.", "Only the nearest neighbours are listed, so longer bonds may be left out.", "The remaining notes are on the crystal's structure and ground state.", "r²SCAN+rVV10 puts Cu's and Ag's filled d levels too high, so such a compound's gap is typically 0.6 to 1.1 eV too narrow, and can close."], "structure": {"cell": {"a": 10.718, "c": 6.154}, "sites": [["La", "6c", 0.1306, 0.3562, 0], ["Cu", "2a", 0, 0, 0.0274], ["Ge", "2b", "1/3", "2/3", 0.4147], ["Se", "2b", "1/3", "2/3", 0.7924], ["Se", "6c", 0.0926, 0.2524, 0.5165], ["Se", "6c", 0.1006, 0.5797, 0.2644]], "relaxed_in": "r²SCAN+rVV10", "starting_structure": "a measured one from the Crystallography Open Database"}, "values": {"host_band_gap_eV": 2.15, "stable_charges": [1, 0], "further_charges_may_be_stable": true, "transition_levels": [{"charges": "+1/0", "above_valence_band_eV": 2.11, "below_conduction_band_eV": 0.03, "kind": "shallow donor"}], "formation_energy_with_fermi_level_at_valence_band_top_eV": {"+1": -0.6, "0": 1.51}, "formation_energy_with_fermi_level_in_mid_gap_eV": 0.47, "growth_for_these_energies": {"favours_the_defect": "most", "chemical_potentials_from_elements_at_0_K_eV": {"Mg": -2.23, "Cu": -0.28}, "in_equilibrium_with": ["elemental Ge", "solid La₂Se₃ (structure by analogy)", "solid MgSe from the Materials Project", "solid La₆MgGe₂Se₁₄ (structure by analogy)"]}}, "ground_state": {"method": "r²SCAN+rVV10", "program": "our DFT code", "energy_above_hull_meV_per_atom": 0, "magnetic_order": "none"}, "notes_on_the_results": {"notes": ["Aligned by the mean electrostatic potential, HSE06's valence-band top lies 0.34 eV below r²SCAN+rVV10's, and its conduction-band bottom 0.27 eV above r²SCAN+rVV10's, whose gap is 1.54 eV with the supercell's settings. Unless it is said below, a deep level stays put while those edges move, so its depth changes by that edge's shift.", "The level (+1/0) is shallow: no deeper state of its electron was found by a search that began in PBEsol, and a hydrogen-like model with a calculated band mass of 0.61 free-electron masses binds it by roughly 0.034 eV.", "At a charge of +1, it has 6 Se at 2.58 to 3.09 Å and 1 Cu at 2.59 Å, where Cu had 3 Se at 2.37 Å, and lies 1.0 Å off the site.", "Much of the conduction-band bottom lies on La, whose 4f levels r²SCAN+rVV10 misplaces, so the defect's levels are less sure than usual. At a charge of −1 the extra electrons spread widely from each of the search's usual starting structures that settled in PBEsol, whose conduction band lies too low. So three distorted starting structures were relaxed again at a k-point where that band lies 0.26 eV higher. None gave a settled structure with those electrons localised in the gap. A DX centre isn't ruled out.", "These further numbers aren't settled. A state at a charge of −1 isn't counted, since a carrier is too loosely held for this method to be trusted on its energy. If it is counted, then by r²SCAN+rVV10's own states, at +1 and −1, (+1/−1) lies 0.07 eV below the conduction-band bottom. A carrier in a wide orbital is counted from its band edge there, and moves with it from r²SCAN to HSE06. The energy of so spread an electron depends on the cell. At its one k-point, the perfect crystal's lowest empty level lies 0.13 eV above the conduction-band bottom.", "With the Fermi level less than 0.60 eV above the valence-band top its energy is below zero, so it would form until it had pushed the Fermi level back."], "on_the_method": {"known_error": "Twenty donors' levels were 0.15 eV from measured ones on average, but the seven deeper than 0.1 eV were 0.4 off and the worst 1.4; formation energies were 0.5 eV off for Schottky and Frenkel pairs, nearly all in halides, and a like calculation of neutral oxygen vacancies was 0.8 eV off."}}, "run_times": {"this_property": ["Our DFT code, r²SCAN single point (24 atoms, 36 k-points): 44 s on 4 vCPUs (AMD EPYC).", "Our DFT code, r²SCAN single point (24 atoms, 96 k-points): 24 s on 16 vCPUs (AMD EPYC).", "Our DFT code, r²SCAN single point with band energies, 2 runs (24 atoms, 36 k-points): 26 s (bands at 18 k-points) and 40 s (bands at 38 k-points) on 16 vCPUs (AMD EPYC).", "Our DFT code, HSE06 single point with band energies (24 atoms, 36 k-points, bands at 4 k-points): 9.7 min on 32 vCPUs (AMD EPYC).", "Our DFT code, r²SCAN single point with band energies (24 atoms, 45 k-points, bands at 4 k-points): 46 s on 4 vCPUs (AMD EPYC).", "Our DFT code, r²SCAN DFPT Γ-point phonons, permittivity and Born charges with their ground state (24 atoms, 45 k-points, further k-points of its own for the field's response): 3.2 min on 16 vCPUs (AMD EPYC).", "pydefect, finite-size charge corrections, 9 runs: 2 to 3 s each on 4 vCPUs (AMD EPYC), summing to 22 s.", "Its runs, timed or not, include those on the perfect crystal, and any on an element, but not those behind its hull of competing phases."]}}